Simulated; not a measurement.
{"molecule": "CH2FCF2", "what": "The cross section and rate for the ionisation of 1,1,2-trifluoroethyl radical by electrons, with its polarisability, in the gas", "formula": "C2H2F3", "smiles": "F[C](F)CF", "about": "Each species is calculated as one molecule in vacuum, in its lowest form found. Molecules are chosen to fill series, and some have never been made.", "series": ["The ions of fluoroethyl radicals, in the gas"], "method": {"structure": "The lowest form found of the neutral, a doublet, from starts that the learned potential OrbMol-v2 proposed. It was relaxed in ωB97X-D3(BJ), in PySCF.", "cross_section": "The binary-encounter-Bethe (BEB) model of Kim and Rudd (Phys. Rev. A 50, 3954), a formula with no fitted constant, on the binding and kinetic energies of Hartree–Fock orbitals from PySCF 2.15.1. Those are in def2-TZVP. The level with the largest share (100%) of the orbital that ωB97X-D3(BJ)'s ion lacks is moved to ωB97M-V's vertical ionisation energy, as is any that lies above that, and the others keep Hartree–Fock's energies, which are often too deep. The rates depend strongly on those levels, so they're rougher than the peak. It's the total over all the ions that a collision gives, but leaves out excitation followed by autoionisation. Orbitals of like energies are listed together.", "on_G₀W₀'s_levels": "The same sum, on ωB97X-D3(BJ)'s orbitals in that basis, with their binding energies from PySCF's G₀W₀ (density-fitted, by analytic continuation), and with no level moved. Each estimates a band of the photoelectron spectrum, without spin–orbit coupling, though beyond about 20 eV a real band often breaks up into satellites. Levels that DFT puts deeper than 40 eV only keep DFT's energies, and are marked so. A level's make-up is Löwdin's, in the free atoms' orbitals. Each spin has levels of its own, which only roughly stand for the ion's multiplets.", "dipole_and_polarisability": "ωB97M-V without its VV10 term, in PySCF, with all electrons in x2c-TZVPPall and diffuse functions. The polarisability is the electronic part alone, from the dipole in small static fields."}, "checks_against_measurements": ["On 13 measured peak cross sections of main-group molecules (etchants, CO2 and halides of Si, Ga, Ge and Sn), BEB on Hartree–Fock's levels is off by a mean of 1.54 Å² (20.6%), and it misses the limits that were set beforehand (20% in values, 50% in their differences, and 85% of those with the right sign). Its mean signed error is -9.8%, and its largest is 3.71 Å². Its differences between related molecules are 38% off, and 10 of the 11 that are clearly not zero have the right sign. On those 13, BEB on G₀W₀'s levels is off by 22.7%, and misses the limits too. On 7 more (alcohols, oxides of nitrogen and C2H2), which are too few to judge, the two are off by 12.5% and 20.6%, or 16.1% and 19.5% with a rough value for SiMe4.", "The rates, and the cross sections away from the peak, aren't checked.", "On 240 measured photoelectron bands up to 20 eV, of 50 small closed-shell molecules with no metal (matched in order), G₀W₀ is off by a mean of 0.24 eV (1.6%) and at most 1.0 eV, which passes the limit of 3% that was set beforehand. On 58 measured first bands of closed shells, many with heavy atoms, G₀W₀ is off by a mean of 0.15 eV (1.3%) and at most 0.5 eV, which passes the limit of 3% that was set beforehand. Radicals' aren't checked.", "On 16 measured polarisabilities (of hydrides, halides, three metallocenes and OsO4), ωB97M-V is off by a mean of 0.31 Å³ (3.6%), which passes the limit of 6% that was set beforehand, as do its trends. It had no case like this one, so this counts as unchecked."], "vertical_ionisation_energy_eV": {"ωB97M-V": 9.69, "PBE0-D3(BJ)": 9.9, "r²SCAN-D4": 9.77, "B2GP-PLYP-D3(BJ)": 9.85, "CCSD(T)": 9.81}, "Hartree–Fock_orbitals_[binding_eV,kinetic_eV,electrons]": [[11.8, 64.8, 1, "moved to the ionisation energy"], [15.3, 66.0, 1], [15.4, 57.5, 2], [15.8, 68.8, 1], [18.0, 90.3, 3], [18.5, 82.0, 2], [18.8, 71.0, 1], [19.1, 84.8, 1], [19.5, 67.8, 2], [19.8, 70.6, 2], [21.2, 66.8, 2], [21.8, 63.6, 1], [21.8, 73.8, 2], [24.2, 73.0, 1], [24.8, 70.2, 1], [28.4, 52.2, 1], [29.2, 55.1, 1], [43.9, 102.1, 3], [44.6, 105.8, 1], [46.1, 95.7, 2], [309.7, 436.1, 4], [716.4, 1013.4, 6]], "BEB_cross_section_Å²": {"10 eV": 0.013, "12 eV": 0.104, "15 eV": 0.233, "20 eV": 0.79, "30 eV": 2.71, "50 eV": 5.04, "70 eV": 6.04, "100 eV": 6.51, "200 eV": 5.96, "500 eV": 3.93, "1000 eV": 2.5}, "its_peak": {"eV": 112, "Å²": 6.54}, "BEB_rate_coefficient_for_Maxwellian_electrons_m³_per_s": {"kT = 2 eV": {"value": 5.1e-17, "with_the_methods'_highest_and_lowest_ionisation_energies": [4.6e-17, 5.1e-17]}, "kT = 3 eV": {"value": 4.4e-16, "with_the_methods'_highest_and_lowest_ionisation_energies": [4.2e-16, 4.4e-16]}, "kT = 5 eV": {"value": 3.6e-15, "with_the_methods'_highest_and_lowest_ionisation_energies": [3.5e-15, 3.6e-15]}, "kT = 10 eV": {"value": 2.7e-14, "with_the_methods'_highest_and_lowest_ionisation_energies": [2.6e-14, 2.7e-14]}}, "on_G₀W₀'s_levels": {"G₀W₀_levels_[binding_eV,kinetic_eV,electrons,make-up]": [[10.0, 66.9, 1, "54% C 2p, 33% F 2p"], [14.0, 71.8, 3, "64% F 2p"], [14.2, 77.2, 1, "68% F 2p"], [16.0, 91.6, 3, "99% F 2p"], [16.4, 82.7, 2, "88% F 2p"], [16.7, 88.9, 1, "97% F 2p"], [17.3, 73.0, 1, "75% F 2p"], [17.7, 71.3, 1, "69% F 2p"], [17.8, 55.0, 2, "48% F 2p, 36% C 2p"], [18.3, 67.4, 1, "68% F 2p, 22% C 2p"], [19.1, 68.0, 1, "66% F 2p, 26% C 2p"], [19.3, 59.0, 2, "52% F 2p, 37% C 2p"], [20.1, 74.7, 2, "70% F 2p"], [22.3, 74.5, 2, "55% F 2p"], [25.6, 55.4, 2, "44% C 2s"], [38.0, 101.9, 3, "80% F 2s"], [38.7, 106.5, 1, "82% F 2s"], [40.1, 94.8, 2, "72% F 2s"], [283.4, 435.7, 4, "100% C 1s", "DFT's"], [674.7, 1012.8, 6, "100% F 1s", "DFT's"]], "BEB_cross_section_Å²": {"10 eV": 0.00163, "12 eV": 0.0844, "15 eV": 0.272, "20 eV": 1.18, "30 eV": 3.5, "50 eV": 6.07, "70 eV": 7.13, "100 eV": 7.56, "200 eV": 6.82, "500 eV": 4.44, "1000 eV": 2.81}, "its_peak": {"eV": 106, "Å²": 7.57}, "BEB_rate_coefficient_for_Maxwellian_electrons_m³_per_s": {"kT = 2 eV": 5.3e-17, "kT = 3 eV": 5.4e-16, "kT = 5 eV": 4.7e-15, "kT = 10 eV": 3.4e-14}, "agreement": "Its first level, at 9.96 eV, is 3% above ωB97M-V's vertical ionisation energy. Its peak is 16% above that on Hartree–Fock's levels, and its rate at kT = 3 eV is 22% above theirs."}, "in_ωB97M-V": {"dipole_moment_D": 2.1, "mean_polarisability_Å³": 4.43}, "atoms_in_ωB97X-D3(BJ)_Å": "F 0.000 0.000 0.000; C -0.655 0.995 -0.587; F -0.062 2.156 -0.336; C -2.140 0.966 -0.485; F -2.556 1.145 0.834; H -2.559 1.774 -1.088; H -2.507 -0.002 -0.830", "run_times": ["ωB97X-D3(BJ) relaxations of a neutral species, with its vibrations, and its single points in four functionals and with spin–orbit coupling, and its ions at that structure, its Hartree–Fock orbitals and its dipole in small fields, in PySCF (7 atoms): 509 s on 4 vCPUs (AMD EPYC).", "ωB97X-D3(BJ) single points of a neutral and its cation, with the neutral's Hartree–Fock orbitals and G0W0 levels, in PySCF (7 atoms): 27 s on 4 vCPUs (AMD EPYC)."]}